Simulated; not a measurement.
{"series": "Ta(CH3)2* → Ta(CH3)* + CH3*, on the clean faces of conductors", "what_changes": "the face", "about": "These values are gathered from the members' own records, and the series may have further members that aren't given here. A pair of members is compared in the methods that have both. The methods disagree on it if two put it in opposite orders, each by more than any stated margin, and it's otherwise too close to tell if one is within that margin. Signs are counted likewise. A percentage is null where the mean size is within the margin. Agreement between methods doesn't show that they're right.", "quantities": [{"quantity": "the reaction's energy, in eV", "methods_and_checks": ["Plane-wave PAW DFT. rev-vdW-DF2 made the structures and vibrations, from starts that learned potentials proposed, and r²SCAN+rVV10, optB88-vdW and RPBE are single points on those structures. optB88-vdW is close kin to rev-vdW-DF2, so their agreement shows little, and RPBE has no dispersion, so it binds large fragments too weakly. A star marks what is adsorbed. Each fragment is alone in its cell on a clean face, where a film that grows is crowded and rough. Energies are electronic, with no zero-point energy unless they say so. Against 9 binding energies of H, O and small molecules on Ru, Rh and Ir, derived from measurements, the mean absolute error was 0.33 eV (29% of the mean size) in rev-vdW-DF2, 0.49 (43%) in r²SCAN+rVV10, 0.33 (29%) in optB88-vdW and 0.29 (25%) in RPBE. In rev-vdW-DF2, all of them were too strong. RPBE's error is mostly that of NH₃ and two alkanes, which it binds too weakly or not at all. In rev-vdW-DF2, 7 differences between them of over 0.2 eV (0.61 on average) were 25% off, and 100% had the right sign. So rev-vdW-DF2 missed our pass mark (0.2 eV and 25%, with differences under 50% off and 85% right in sign). Trends between faces are barely tested. No measured case had a halogen, a precursor or a large ligand, or was on Mo or a compound. In all 26 whole reactions that were checked against tabulated enthalpies (of metal halides, carbonyls and RuO₄), all four methods put the way from the gaseous precursor to the film too far uphill, by a mean 1.6 to 1.9 eV a molecule (47% to 57% of the mean size). Their spread doesn't show this error, and how it's shared among the steps is unknown."], "members": [{"member": "Al₃Ta(110)", "rev-vdW-DF2": 0.53, "r²SCAN+rVV10": 0.65, "optB88-vdW": 0.49, "RPBE": 0.47}, {"member": "TaSi₂(10-12)", "rev-vdW-DF2": -0.49, "r²SCAN+rVV10": -0.6, "optB88-vdW": -0.48, "RPBE": -0.54}, {"member": "ε-TaN(10-11)", "rev-vdW-DF2": 0.16, "r²SCAN+rVV10": 0.13, "optB88-vdW": 0.09, "RPBE": 0.04}], "agreement": {"margin": 0.05, "all methods but RPBE": {"on_each_member's_sign": {"agree": 3, "disagree": 0}, "on_each_pair's_order": {"agree": 3, "disagree": 0}}, "all methods": {"on_each_member's_sign": {"agree": 2, "disagree": 0, "too_close_to_tell": 1}, "on_each_pair's_order": {"agree": 3, "disagree": 0}}, "r²SCAN+rVV10 against rev-vdW-DF2": {"on_each_member's_sign": {"agree": 3, "disagree": 0}, "on_each_pair's_order": {"agree": 3, "disagree": 0}, "mean_difference": -0.00667, "mean_absolute_difference_as_percent_of_the_mean_size": 22.0, "mean_absolute_difference_in_changes_between_members_as_percent_of_their_mean_size": 22.5}, "optB88-vdW against rev-vdW-DF2": {"on_each_member's_sign": {"agree": 3, "disagree": 0}, "on_each_pair's_order": {"agree": 3, "disagree": 0}, "mean_difference": -0.0333, "mean_absolute_difference_as_percent_of_the_mean_size": 10.2, "mean_absolute_difference_in_changes_between_members_as_percent_of_their_mean_size": 7.8}, "RPBE against rev-vdW-DF2": {"on_each_member's_sign": {"agree": 2, "disagree": 0, "too_close_to_tell": 1}, "on_each_pair's_order": {"agree": 3, "disagree": 0}, "mean_difference": -0.0767, "mean_absolute_difference_as_percent_of_the_mean_size": 19.5, "mean_absolute_difference_in_changes_between_members_as_percent_of_their_mean_size": 6.9}}}, {"quantity": "the barrier, as the rise from the reactants to the highest of them, the top and the products, in eV", "methods_and_checks": ["Plane-wave PAW DFT. rev-vdW-DF2 made the structures and vibrations, from starts that learned potentials proposed, and r²SCAN+rVV10, optB88-vdW and RPBE are single points on those structures. optB88-vdW is close kin to rev-vdW-DF2, so their agreement shows little, and RPBE has no dispersion, so it binds large fragments too weakly. A star marks what is adsorbed. Each fragment is alone in its cell on a clean face, where a film that grows is crowded and rough. Energies are electronic, with no zero-point energy unless they say so. Against 15 barriers of small molecules on Ru, Rh, Ir and NiAl, derived from measurements (three are those of functionals that match molecular beams, one of them RPBE), the mean absolute error was 0.41 eV (46% of the mean size) in rev-vdW-DF2, 0.50 (55%) in r²SCAN+rVV10, 0.35 (39%) in optB88-vdW and 0.16 (18%) in RPBE. On average rev-vdW-DF2 put the 7 from the gas 0.56 eV (77%) too low, the 5 splittings on the surface 0.29 eV (31%) too low and the 3 recombinations 0.28 eV (22%) too high. In rev-vdW-DF2, 29 differences between them of over 0.2 eV (0.87 on average) were 58% off, and 86% had the right sign. So rev-vdW-DF2 missed our pass mark (0.2 eV and 25%, with differences under 50% off and 85% right in sign). RPBE met it. Trends between faces are barely tested. No measured case had a halogen, a precursor or a large ligand, or was on Mo or a silicide. In all 26 whole reactions that were checked against tabulated enthalpies (of metal halides, carbonyls and RuO₄), all four methods put the way from the gaseous precursor to the film too far uphill, by a mean 1.6 to 1.9 eV a molecule (47% to 57% of the mean size). Their spread doesn't show this error, and how it's shared among the steps is unknown."], "members": [{"member": "Al₃Ta(110)", "note": "On a rigid slab the saddle has no imaginary mode, so its lowest one is left out of the rates.", "rev-vdW-DF2": 0.84, "r²SCAN+rVV10": 0.87, "optB88-vdW": 0.81, "RPBE": 0.86}, {"member": "TaSi₂(10-12)", "rev-vdW-DF2": 0.23, "r²SCAN+rVV10": 0.28, "optB88-vdW": 0.21, "RPBE": 0.14}, {"member": "ε-TaN(10-11)", "rev-vdW-DF2": 0.72, "r²SCAN+rVV10": 0.71, "optB88-vdW": 0.7, "RPBE": 0.77}], "agreement": {"margin": 0.05, "all methods but RPBE": {"on_each_member's_sign": {"agree": 3, "disagree": 0}, "on_each_pair's_order": {"agree": 3, "disagree": 0}}, "all methods": {"on_each_member's_sign": {"agree": 3, "disagree": 0}, "on_each_pair's_order": {"agree": 3, "disagree": 0}}, "r²SCAN+rVV10 against rev-vdW-DF2": {"on_each_member's_sign": {"agree": 3, "disagree": 0}, "on_each_pair's_order": {"agree": 3, "disagree": 0}, "mean_difference": 0.0233, "mean_absolute_difference_as_percent_of_the_mean_size": 5.0, "mean_absolute_difference_in_changes_between_members_as_percent_of_their_mean_size": 9.8}, "optB88-vdW against rev-vdW-DF2": {"on_each_member's_sign": {"agree": 3, "disagree": 0}, "on_each_pair's_order": {"agree": 3, "disagree": 0}, "mean_difference": -0.0233, "mean_absolute_difference_as_percent_of_the_mean_size": 3.9, "mean_absolute_difference_in_changes_between_members_as_percent_of_their_mean_size": 1.6}, "RPBE against rev-vdW-DF2": {"on_each_member's_sign": {"agree": 3, "disagree": 0}, "on_each_pair's_order": {"agree": 3, "disagree": 0}, "mean_difference": -0.00667, "mean_absolute_difference_as_percent_of_the_mean_size": 8.9, "mean_absolute_difference_in_changes_between_members_as_percent_of_their_mean_size": 23.0}}}]}